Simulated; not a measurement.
{"formula": "C16H24CaN6O10S4", "space_group": "P-1", "property": "orbital make-up of the electronic states", "method": {"name": "r²SCAN+rVV10, with Löwdin's projections of the states", "program": "our DFT code", "known_error": "In our tests on 61 crystals, our DFT code and VASP agreed within 0.05 eV on a centre and 1 point on a share nine times in ten, but another choice of orbitals often changes a share by 10 to 60% of itself, and typically moves a centre by 0.1 eV, or by 0.3 for an early metal's d and 0.7 for a metal's p."}, "notes": ["Our DFT code projects the states on free atoms' orbitals, made orthogonal by Löwdin's method, and our own script averages over energy, so counts and shares are approximate.", "A shell's centre is the mean energy of the middle 80% of its filled states, over all its element's atoms, and its marks are the means around their 10% and 90% points. Its count includes its share of the bonds, so a formally empty shell has one too.", "Energies are from the valence-band top, and states are counted down to −12 eV. A shell may have gaps between its marks, so its centre is a mean and needn't be a level. Weight in a distant band can pull a mark far out, and the centre too.", "The shares of the highest filled and the lowest empty state are means over any states that are degenerate with them. Those within 0.3 eV can differ, since a flatter band nearby can outweigh that state.", "The rest of the states lies in shells that aren't named, such as most elements' outer s, or in no orbital, as between the atoms. Most metals' empty p shells aren't projected on, so their neighbours' counts and shares take in part of that weight.", "The empty d shell of Ca is projected on for the shares, and not for the counts.", "The d shell of Ca is wide enough to take in part of the neighbours' states, so its weight in the filled states can be too high.", "The remaining notes are on the crystal's structure and ground state.", "In a crystal of molecules, the gap in r²SCAN+rVV10 was typically 35 to 45% narrower than by G₀W₀ in our tests."], "caution": "Some of these results are doubtful; see the notes after them.", "structure": {"cell": {"a": 6.662, "b": 9.652, "c": 10.758, "alpha": 64.03, "beta": 86.61, "gamma": 83.13}, "sites": [["Ca", "1a", 0, 0, 0], ["C", "2i", 0.0468, 0.3665, 0.4234], ["C", "2i", 0.0913, 0.2451, 0.5529], ["C", "2i", 0.0907, 0.3439, 0.3056], ["C", "2i", 0.1774, 0.1023, 0.5638], ["C", "2i", 0.1789, 0.2014, 0.3162], ["C", "2i", 0.2227, 0.0765, 0.4463], ["C", "2i", 0.3112, 0.9246, 0.4612], ["C", "2i", 0.432, 0.547, 0.7098], ["O", "2i", 0.0992, 0.7363, 0.0985], ["O", "2i", 0.1348, 0.0565, 0.1665], ["O", "2i", 0.1638, 0.3343, 0.0474], ["O", "2i", 0.3024, 0.0638, 0.8854], ["O", "2i", 0.4589, 0.1545, 0.1568], ["N", "2i", 0.3365, 0.8116, 0.5822], ["N", "2i", 0.3847, 0.5652, 0.8236], ["N", "2i", 0.4174, 0.6738, 0.5874], ["H", "2i", -0.0242, 0.4781, 0.4128], ["H", "2i", 0.04, 0.6796, 0.0565], ["H", "2i", 0.0579, 0.2603, 0.6464], ["H", "2i", 0.0555, 0.4359, 0.2042], ["H", "2i", 0.2108, 0.0078, 0.6646], ["H", "2i", 0.2226, 0.6792, 0.1488], ["H", "2i", 0.3571, 0.1636, 0.8482], ["H", "2i", 0.3446, 0.6739, 0.8146], ["H", "2i", 0.3539, 0.9088, 0.3684], ["H", "2i", 0.4064, 0.9898, 0.8732], ["H", "2i", 0.3574, 0.4718, 0.9128], ["H", "2i", 0.4532, 0.6582, 0.4998], ["S", "2i", 0.239, 0.1857, 0.1597], ["S", "2i", 0.4844, 0.6276, 0.2884]], "relaxed_in": "r²SCAN+rVV10", "starting_structure": "a measured one from the Crystallography Open Database"}, "values": {"filled_shells": {"C 2p": {"electrons_per_atom": 2.8, "centre_eV": -5.0, "lower_mark_eV": -9.8, "upper_mark_eV": -1.2}, "O 2p": {"electrons_per_atom": 5.0, "centre_eV": -3.99, "lower_mark_eV": -8.0, "upper_mark_eV": -1.7}, "N 2p": {"electrons_per_atom": 3.6, "centre_eV": -5.61, "lower_mark_eV": -10.4, "upper_mark_eV": -0.9}, "H 1s": {"electrons_per_atom": 0.5, "centre_eV": -6.86, "lower_mark_eV": -10.3, "upper_mark_eV": -3.0}, "S 3p": {"electrons_per_atom": 3.0, "centre_eV": -2.68, "lower_mark_eV": -7.8, "upper_mark_eV": -0.2}}, "shares_within_0.3_eV_of_the_valence_band_top_percent": {"S 3p": 43, "C 2p": 30, "N 2p": 22, "O 2p": 2, "H 1s": 1, "the rest": 2}, "shares_within_0.3_eV_of_the_conduction_band_bottom_percent": {"C 2p": 66, "N 2p": 23, "S 3p": 4, "O 2p": 1, "H 1s": 1, "the rest": 4}, "shares_of_the_highest_filled_state_percent": {"C 2p": 45, "N 2p": 35, "S 3p": 17, "O 2p": 2, "H 1s": 1, "the rest": 1}, "shares_of_the_lowest_empty_state_percent": {"C 2p": 66, "N 2p": 25, "S 3p": 3, "O 2p": 1, "H 1s": 1, "the rest": 4}}, "ground_state": {"method": "r²SCAN+rVV10", "program": "our DFT code", "energy_above_hull_meV_per_atom": 191, "magnetic_order": "none"}, "notes_on_the_results": {"notes": ["What a shell has below the lowest energy that is counted, as in the 2s bands of N, O and F, is left out, so its count can be short. That limit may run through a band here, so the marks and centres of N 2p and H 1s may depend on it.", "The remaining notes are on the crystal's structure and ground state.", "Its volume ends 5% smaller than in the measured structure from which it began. The calculation leaves out thermal and zero-point expansion."]}, "run_times": {"this_property": ["Our DFT code, r²SCAN+rVV10 single point with density of states, 2 runs (61 atoms, 36 k-points, 378-point k-mesh for the density of states): 1.8 to 3.0 min each on 16 vCPUs.", "Of these, the runs added for the analysis of the shells (methods run: r²SCAN+rVV10) used 48 vCPU-minutes.", "Of these, the runs added for the analysis of the band edges (methods run: r²SCAN+rVV10) used 29 vCPU-minutes.", "A calculation may also rest on runs that weren't added for it."]}}